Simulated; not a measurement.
{"material": "amorphous Hf₀.₈Sr₀.₂O₁.₈ on GaN", "family": "amorphous insulators on GaN and silicon carbide", "design": {"channel": "GaN", "host": "Hf", "guest": "Sr", "share": 0.2, "nitrogen": 0}, "what": "one periodic stack of amorphous Hf₀.₈Sr₀.₂O₁.₈ and GaN(0001), with two interfaces", "formula": "Ga120Hf28Sr7H18N120O72", "method": "Quenched from the melt with the learned potential PET-MAD, and partly relaxed in r²SCAN with the channel's inner planes held. The barriers use this stack's line-up, HSE06 edges for the channel, and dielectric-dependent PBE0 edges for the vibrating glass. The channel is two mirrored halves, whose backs are capped with hydrogen and face each other across a gap.", "check_against_measurements": {"summary": "Barriers for holes were compared with 18 photoemission values from three groups, mostly of simple oxides on GaN. A change of insulator within one group's values was 0.63 eV off, against 1.03 eV for predicting no change, but among the metal oxides alone it was hardly better than predicting no change. Barriers for electrons failed the same check (1.6 eV off, no better than no change), and oxynitrides, the interface's own dipole and the other properties are unchecked.", "properties": {"barrier for holes": {"bar": "missed, with an error in a change of 0.63 eV, where 0.5 was allowed and predicting no change gives 1.03", "least_change_taken_as_resolved": "0.65 eV"}}, "failed": {"barrier for electrons": "an error in a change of 1.63 eV, against a bar of 0.50 and 1.60 for predicting no change"}}, "known_limit": "Against 12 measured cases on GaN and SiC, ten of this method's conduction edges were within about 0.8 eV, as often high as low. MgO's was about 3 eV too low, and that of an oxide of Al and Ti 1.5 eV too high. So a change in the barrier for electrons between insulators was no better than predicting none.", "caveats": ["By our own rule, a cell is partly crystallised if its cations' strongest Bragg peak is over half a perfect crystal's. Glassy ones have 0.15 to 0.4 of it, and some lie between.", "The hybrid's gaps of these glasses can miss those of real films by about 2 eV either way. Silica's is 9.9 eV against a measured 8.9 (Afanas'ev and Stesmans, 2000), and MgO's barriers on GaN are 2.3 eV for holes and 0.1 for electrons, against a measured 1.2 and 2.8 (Supardan and colleagues, 2019)."], "against_photoemission": "This very pair wasn't compared. In the check's HfO₂ on GaN, the barrier for holes is 0.31 eV above the median of 2 series of measurements (whose values span 1.3 eV). This design may miss by another amount.", "quench_ps": 13.8, "partly_crystallised": false, "strongest_bragg_peak_of_the_cations": 0.257, "barriers_ev": {"electrons": 2.005, "holes": 1.178}, "r2scan_gap_at_one_k_point_ev": 2.405, "largest_force_left_ev_angstrom": 0.085, "structure_from_learned_potential": {"lattice_angstrom": [[9.567, 5.524, 0.0], [-9.567, 5.524, 0.0], [0.0, 0.0, 44.897]], "sites_fractional": [["Ga", 0.0083, 0.5056, 0.6251], ["Ga", 0.1671, 0.8324, 0.6249], ["Ga", 0.0033, 0.0007, 0.6256], ["Ga", 0.1738, 0.3339, 0.625], ["Ga", 0.3409, 0.6631, 0.6243], ["Ga", 0.3395, 0.1648, 0.6249], ["Ga", 0.5036, 0.5004, 0.6252], ["Ga", 0.6723, 0.8412, 0.6259], ["Ga", 0.5115, 0.0053, 0.6251], ["Ga", 0.6728, 0.3353, 0.6156], ["Ga", 0.8344, 0.6699, 0.6258], ["Ga", 0.8448, 0.1743, 0.6269], ["N", 0.1751, 0.6689, 0.6105], ["N", 0.3395, 0.9985, 0.6113], ["N", 0.1722, 0.1663, 0.6107], ["N", 0.3378, 0.4969, 0.6096], ["N", 0.5048, 0.8353, 0.6108], ["N", 0.5041, 0.3333, 0.6099], ["N", 0.6692, 0.6707, 0.6114], ["N", 0.8396, 0.0063, 0.611], ["N", 0.6768, 0.1706, 0.6096], ["N", 0.8387, 0.5054, 0.6105], ["N", 0.0005, 0.8332, 0.6105], ["N", 0.0086, 0.3389, 0.6112], ["Ga", 0.1682, 0.6673, 0.5673], ["Ga", 0.3339, 0.9993, 0.5676], ["Ga", 0.1667, 0.1664, 0.5674], ["Ga", 0.3333, 0.4994, 0.5668], ["Ga", 0.5006, 0.8331, 0.5674], ["Ga", 0.4981, 0.3333, 0.566], ["Ga", 0.667, 0.6676, 0.5677], ["Ga", 0.8343, 0.0007, 0.5676], ["Ga", 0.6679, 0.1646, 0.566], ["Ga", 0.8365, 0.5034, 0.5662], ["Ga", 0.0002, 0.8338, 0.5673], ["Ga", 0.0012, 0.3338, 0.5676], ["N", 0.0, 0.5, 0.5528], ["N", 0.1667, 0.8333, 0.5528], ["N", 0.0, 0.0, 0.5528], ["N", 0.1667, 0.3333, 0.5528], ["N", 0.3333, 0.6667, 0.5528], ["N", 0.3333, 0.1667, 0.5528], ["N", 0.5, 0.5, 0.5528], ["N", 0.6667, 0.8333, 0.5528], ["N", 0.5, 0.0, 0.5528], ["N", 0.6667, 0.3333, 0.5528], ["N", 0.8333, 0.6667, 0.5528], ["N", 0.8333, 0.1667, 0.5528], ["Ga", 0.0, 0.5, 0.5092], ["Ga", 0.1667, 0.8333, 0.5092], ["Ga", 0.0, 0.0, 0.5092], ["Ga", 0.1667, 0.3333, 0.5092], ["Ga", 0.3333, 0.6667, 0.5092], ["Ga", 0.3333, 0.1667, 0.5092], ["Ga", 0.5, 0.5, 0.5092], ["Ga", 0.6667, 0.8333, 0.5092], ["Ga", 0.5, 0.0, 0.5092], ["Ga", 0.6667, 0.3333, 0.5092], ["Ga", 0.8333, 0.6667, 0.5092], ["Ga", 0.8333, 0.1667, 0.5092], ["N", 0.1667, 0.6667, 0.495], ["N", 0.3333, 1.0, 0.495], ["N", 0.1667, 0.1667, 0.495], ["N", 0.3333, 0.5, 0.495], ["N", 0.5, 0.8333, 0.495], ["N", 0.5, 0.3333, 0.495], ["N", 0.6667, 0.6667, 0.495], ["N", 0.8333, 1.0, 0.495], ["N", 0.6667, 0.1667, 0.495], ["N", 0.8333, 0.5, 0.495], ["N", 0.0, 0.8333, 0.495], ["N", 1.0, 0.3333, 0.495], ["Ga", 0.1667, 0.6667, 0.4514], ["Ga", 0.3333, 1.0, 0.4514], ["Ga", 0.1667, 0.1667, 0.4514], ["Ga", 0.3333, 0.5, 0.4514], ["Ga", 0.5, 0.8333, 0.4514], ["Ga", 0.5, 0.3333, 0.4514], ["Ga", 0.6667, 0.6667, 0.4514], ["Ga", 0.8333, 1.0, 0.4514], ["Ga", 0.6667, 0.1667, 0.4514], ["Ga", 0.8333, 0.5, 0.4514], ["Ga", 0.0, 0.8333, 0.4514], ["Ga", 1.0, 0.3333, 0.4514], ["N", 0.0, 0.5, 0.4371], ["N", 0.1667, 0.8333, 0.4371], ["N", 0.0, 0.0, 0.4371], ["N", 0.1667, 0.3333, 0.4371], ["N", 0.3333, 0.6667, 0.4371], ["N", 0.3333, 0.1667, 0.4371], ["N", 0.5, 0.5, 0.4371], ["N", 0.6667, 0.8333, 0.4371], ["N", 0.5, 0.0, 0.4371], ["N", 0.6667, 0.3333, 0.4371], ["N", 0.8333, 0.6667, 0.4371], ["N", 0.8333, 0.1667, 0.4371], ["Ga", 0.0, 0.5, 0.3935], ["Ga", 0.1667, 0.8333, 0.3935], ["Ga", 0.0, 0.0, 0.3935], ["Ga", 0.1667, 0.3333, 0.3935], ["Ga", 0.3333, 0.6667, 0.3935], ["Ga", 0.3333, 0.1667, 0.3935], ["Ga", 0.5, 0.5, 0.3935], ["Ga", 0.6667, 0.8333, 0.3935], ["Ga", 0.5, 0.0, 0.3935], ["Ga", 0.6667, 0.3333, 0.3935], ["Ga", 0.8333, 0.6667, 0.3935], ["Ga", 0.8333, 0.1667, 0.3935], ["N", 0.1667, 0.6667, 0.3793], ["N", 0.3333, 1.0, 0.3793], ["N", 0.1667, 0.1667, 0.3793], ["N", 0.3333, 0.5, 0.3793], ["N", 0.5, 0.8333, 0.3793], ["N", 0.5, 0.3333, 0.3793], ["N", 0.6667, 0.6667, 0.3793], ["N", 0.8333, 1.0, 0.3793], ["N", 0.6667, 0.1667, 0.3793], ["N", 0.8333, 0.5, 0.3793], ["N", 0.0, 0.8333, 0.3793], ["N", 1.0, 0.3333, 0.3793], ["H", 0.3333, 1.0, 0.3566], ["H", 0.1667, 0.1667, 0.3566], ["H", 0.3333, 0.5, 0.3566], ["H", 0.5, 0.8333, 0.3566], ["H", 0.6667, 0.6667, 0.3566], ["H", 0.6667, 0.1667, 0.3566], ["H", 0.8333, 0.5, 0.3566], ["H", 0.0, 0.8333, 0.3566], ["H", 1.0, 0.3333, 0.3566], ["Ga", 0.9937, 0.4974, 0.9993], ["Ga", 0.1623, 0.8313, 0.9998], ["Ga", 0.0045, 0.004, 0.9983], ["Ga", 0.1654, 0.3363, 0.003], ["Ga", 0.3282, 0.6631, 0.9999], ["Ga", 0.3419, 0.1666, 0.0001], ["Ga", 0.4969, 0.4979, 0.0001], ["Ga", 0.6606, 0.8273, 0.999], ["Ga", 0.4926, 0.9923, 0.9991], ["Ga", 0.6648, 0.3301, 0.0003], ["Ga", 0.8302, 0.6649, 0.9995], ["Ga", 0.8305, 0.1626, 0.0076], ["N", 0.1603, 0.6614, 0.014], ["N", 0.331, 0.9966, 0.0148], ["N", 0.1729, 0.1699, 0.0139], ["N", 0.3326, 0.5019, 0.0157], ["N", 0.4961, 0.8302, 0.014], ["N", 0.5034, 0.335, 0.0149], ["N", 0.6654, 0.6647, 0.0143], ["N", 0.8305, 0.9953, 0.0139], ["N", 0.6609, 0.1606, 0.014], ["N", 0.8298, 0.4977, 0.0141], ["N", 0.9961, 0.8327, 0.0136], ["N", 0.9936, 0.3323, 0.0156], ["Ga", 0.1662, 0.6661, 0.0575], ["Ga", 0.3328, 0.9995, 0.0578], ["Ga", 0.1679, 0.1666, 0.0575], ["Ga", 0.3344, 0.5013, 0.0583], ["Ga", 0.4996, 0.8329, 0.0574], ["Ga", 0.5001, 0.3339, 0.0579], ["Ga", 0.6667, 0.6661, 0.0575], ["Ga", 0.833, 0.997, 0.0582], ["Ga", 0.664, 0.1657, 0.0585], ["Ga", 0.8331, 0.5002, 0.0576], ["Ga", 0.9997, 0.8331, 0.0572], ["Ga", 0.0006, 0.3351, 0.0592], ["N", 0.0, 0.5, 0.0721], ["N", 0.1667, 0.8333, 0.0721], ["N", 0.0, 0.0, 0.0721], ["N", 0.1667, 0.3333, 0.0721], ["N", 0.3333, 0.6667, 0.0721], ["N", 0.3333, 0.1667, 0.0721], ["N", 0.5, 0.5, 0.0721], ["N", 0.6667, 0.8333, 0.0721], ["N", 0.5, 0.0, 0.0721], ["N", 0.6667, 0.3333, 0.0721], ["N", 0.8333, 0.6667, 0.0721], ["N", 0.8333, 0.1667, 0.0721], ["Ga", 0.0, 0.5, 0.1157], ["Ga", 0.1667, 0.8333, 0.1157], ["Ga", 0.0, 0.0, 0.1157], ["Ga", 0.1667, 0.3333, 0.1157], ["Ga", 0.3333, 0.6667, 0.1157], ["Ga", 0.3333, 0.1667, 0.1157], ["Ga", 0.5, 0.5, 0.1157], ["Ga", 0.6667, 0.8333, 0.1157], ["Ga", 0.5, 0.0, 0.1157], ["Ga", 0.6667, 0.3333, 0.1157], ["Ga", 0.8333, 0.6667, 0.1157], ["Ga", 0.8333, 0.1667, 0.1157], ["N", 0.1667, 0.6667, 0.13], ["N", 0.3333, 1.0, 0.13], ["N", 0.1667, 0.1667, 0.13], ["N", 0.3333, 0.5, 0.13], ["N", 0.5, 0.8333, 0.13], ["N", 0.5, 0.3333, 0.13], ["N", 0.6667, 0.6667, 0.13], ["N", 0.8333, 1.0, 0.13], ["N", 0.6667, 0.1667, 0.13], ["N", 0.8333, 0.5, 0.13], ["N", 0.0, 0.8333, 0.13], ["N", 1.0, 0.3333, 0.13], ["Ga", 0.1667, 0.6667, 0.1735], ["Ga", 0.3333, 1.0, 0.1735], ["Ga", 0.1667, 0.1667, 0.1735], ["Ga", 0.3333, 0.5, 0.1735], ["Ga", 0.5, 0.8333, 0.1735], ["Ga", 0.5, 0.3333, 0.1735], ["Ga", 0.6667, 0.6667, 0.1735], ["Ga", 0.8333, 1.0, 0.1735], ["Ga", 0.6667, 0.1667, 0.1735], ["Ga", 0.8333, 0.5, 0.1735], ["Ga", 0.0, 0.8333, 0.1735], ["Ga", 1.0, 0.3333, 0.1735], ["N", 0.0, 0.5, 0.1878], ["N", 0.1667, 0.8333, 0.1878], ["N", 0.0, 0.0, 0.1878], ["N", 0.1667, 0.3333, 0.1878], ["N", 0.3333, 0.6667, 0.1878], ["N", 0.3333, 0.1667, 0.1878], ["N", 0.5, 0.5, 0.1878], ["N", 0.6667, 0.8333, 0.1878], ["N", 0.5, 0.0, 0.1878], ["N", 0.6667, 0.3333, 0.1878], ["N", 0.8333, 0.6667, 0.1878], ["N", 0.8333, 0.1667, 0.1878], ["Ga", 0.0, 0.5, 0.2314], ["Ga", 0.1667, 0.8333, 0.2314], ["Ga", 0.0, 0.0, 0.2314], ["Ga", 0.1667, 0.3333, 0.2314], ["Ga", 0.3333, 0.6667, 0.2314], ["Ga", 0.3333, 0.1667, 0.2314], ["Ga", 0.5, 0.5, 0.2314], ["Ga", 0.6667, 0.8333, 0.2314], ["Ga", 0.5, 0.0, 0.2314], ["Ga", 0.6667, 0.3333, 0.2314], ["Ga", 0.8333, 0.6667, 0.2314], ["Ga", 0.8333, 0.1667, 0.2314], ["N", 0.1667, 0.6667, 0.2456], ["N", 0.3333, 1.0, 0.2456], ["N", 0.1667, 0.1667, 0.2456], ["N", 0.3333, 0.5, 0.2456], ["N", 0.5, 0.8333, 0.2456], ["N", 0.5, 0.3333, 0.2456], ["N", 0.6667, 0.6667, 0.2456], ["N", 0.8333, 1.0, 0.2456], ["N", 0.6667, 0.1667, 0.2456], ["N", 0.8333, 0.5, 0.2456], ["N", 0.0, 0.8333, 0.2456], ["N", 1.0, 0.3333, 0.2456], ["H", 0.3333, 1.0, 0.2684], ["H", 0.1667, 0.1667, 0.2684], ["H", 0.3333, 0.5, 0.2684], ["H", 0.5, 0.8333, 0.2684], ["H", 0.6667, 0.6667, 0.2684], ["H", 0.6667, 0.1667, 0.2684], ["H", 0.8333, 0.5, 0.2684], ["H", 0.0, 0.8333, 0.2684], ["H", 1.0, 0.3333, 0.2684], ["O", 0.2099, 0.8367, 0.8635], ["O", 0.3588, 0.1603, 0.8462], ["Hf", 0.7076, 0.0607, 0.6949], ["O", 0.0515, 0.3442, 0.9017], ["Sr", 0.5198, 0.7938, 0.7988], ["O", 0.7833, 0.515, 0.7799], ["O", 0.3118, 0.4983, 0.9122], ["O", 0.4998, 0.7192, 0.8508], ["O", 0.2323, 0.0622, 0.7794], ["O", 0.9995, 0.9158, 0.8863], ["O", 0.5755, 0.9835, 0.8345], ["Hf", 0.2259, 0.1778, 0.8137], ["O", 0.8755, 0.4876, 0.7189], ["O", 0.6832, 0.3124, 0.9587], ["Hf", 0.9324, 0.0668, 0.7569], ["Sr", 0.8345, 0.2823, 0.878], ["O", 0.3337, 0.348, 0.7155], ["Sr", 0.2197, 0.2221, 0.9387], ["O", 0.6973, 0.8731, 0.6666], ["Hf", 0.2233, 0.3819, 0.875], ["O", 0.6526, 0.1991, 0.7789], ["O", 0.899, 0.521, 0.8949], ["Hf", 0.1134, 0.9025, 0.7473], ["O", 0.7665, 0.0148, 0.7847], ["O", 0.8571, 0.1991, 0.6673], ["O", 0.9468, 0.8007, 0.7174], ["Hf", 0.1868, 0.1597, 0.6857], ["O", 0.4094, 0.3262, 0.7929], ["O", 0.1432, 0.362, 0.964], ["Hf", 0.1381, 0.4877, 0.9337], ["O", 0.154, 0.7582, 0.7234], ["Hf", 0.6096, 0.3573, 0.7961], ["Hf", 0.5727, 0.9141, 0.8765], ["Hf", 0.9915, 0.6689, 0.692], ["O", 0.5315, 0.2943, 0.7498], ["O", 0.9027, 0.3279, 0.8007], ["Hf", 0.3273, 0.2305, 0.7508], ["O", 0.3346, 0.0203, 0.9097], ["Hf", 0.9004, 0.9577, 0.8529], ["Hf", 0.0723, 0.6351, 0.867], ["O", 0.3184, 0.6652, 0.958], ["Hf", 0.5215, 0.1568, 0.9321], ["O", 0.4561, 0.7955, 0.9096], ["O", 0.7394, 0.895, 0.8821], ["Hf", 0.2018, 0.0047, 0.8741], ["O", 0.6431, 0.802, 0.9588], ["O", 0.6521, 0.2724, 0.8344], ["Sr", 0.6184, 0.386, 0.6991], ["Hf", 0.414, 0.5467, 0.6959], ["Hf", 0.6138, 0.6401, 0.8606], ["O", 0.4385, 0.4411, 0.8683], ["O", 0.6059, 0.6481, 0.7135], ["Hf", 0.5326, 0.3243, 0.8626], ["O", 0.1665, 0.66, 0.9093], ["O", 0.3437, 0.1619, 0.6657], ["O", 0.631, 0.4901, 0.8334], ["Sr", 0.8517, 0.8509, 0.9294], ["O", 0.281, 0.598, 0.7924], ["O", 0.6135, 0.3366, 0.9035], ["Hf", 0.5038, 0.0652, 0.7464], ["O", 0.1118, 0.4931, 0.8479], ["O", 0.555, 0.0251, 0.6646], ["O", 0.4843, 0.9877, 0.9576], ["O", 0.1737, 0.8273, 0.9599], ["Sr", 0.3499, 0.835, 0.6883], ["O", 0.969, 0.486, 0.9568], ["Hf", 0.4956, 0.6459, 0.9335], ["O", 0.0163, 0.0085, 0.6666], ["O", 0.9444, 0.8913, 0.773], ["O", 0.5412, 0.9406, 0.7219], ["O", 0.0797, 0.7507, 0.7781], ["Hf", 0.9038, 0.7073, 0.7998], ["O", 0.9549, 0.6501, 0.8357], ["O", 0.9998, 0.5243, 0.665], ["O", 0.0157, 0.0303, 0.9591], ["Hf", 0.1135, 0.4161, 0.8033], ["O", 0.4702, 0.4933, 0.9603], ["Hf", 0.741, 0.1359, 0.8135], ["O", 0.8747, 0.1241, 0.844], ["O", 0.1427, 0.8122, 0.665], ["O", 0.3032, 0.6112, 0.7238], ["O", 0.0564, 0.4822, 0.7606], ["O", 0.112, 0.2303, 0.7805], ["Sr", 0.0509, 0.3918, 0.6985], ["O", 0.329, 0.0574, 0.7283], ["O", 0.6208, 0.0913, 0.8996], ["O", 0.6358, 0.6406, 0.9047], ["Hf", 0.2264, 0.679, 0.7572], ["O", 0.5048, 0.4821, 0.6651], ["O", 0.0862, 0.0033, 0.834], ["Hf", 0.3078, 0.8312, 0.9319], ["O", 0.8128, 0.9688, 0.7197], ["O", 0.9101, 0.2257, 0.738], ["Hf", 0.7812, 0.7995, 0.6962], ["O", 0.822, 0.6432, 0.9577], ["O", 0.3931, 0.1829, 0.9605], ["Hf", 0.8064, 0.4881, 0.9344], ["O", 0.1139, 0.0927, 0.7293], ["O", 0.2006, 0.3318, 0.831], ["O", 0.7851, 0.7776, 0.8305], ["O", 0.3619, 0.6443, 0.6644], ["O", 0.3867, 0.879, 0.7689], ["O", 0.1841, 0.3237, 0.6667], ["Hf", 0.8467, 0.3555, 0.753], ["O", 0.1976, 0.1981, 0.8857], ["O", 0.6786, 0.2069, 0.7189], ["O", 0.8263, 0.6669, 0.6678]]}, "structure_after_r2scan": {"lattice_angstrom": [[9.567, 5.524, 0.0], [-9.567, 5.524, 0.0], [0.0, 0.0, 44.897]], "sites_fractional": [["Ga", 0.0075, 0.5065, 0.6254], ["Ga", 0.1677, 0.8337, 0.6248], ["Ga", 0.0009, 0.0001, 0.6255], ["Ga", 0.171, 0.3333, 0.6245], ["Ga", 0.3391, 0.6631, 0.6249], ["Ga", 0.3368, 0.1648, 0.6251], ["Ga", 0.5022, 0.5012, 0.6256], ["Ga", 0.6706, 0.841, 0.6257], ["Ga", 0.5121, 0.007, 0.6256], ["Ga", 0.6714, 0.3348, 0.6159], ["Ga", 0.8336, 0.6705, 0.6257], ["Ga", 0.8439, 0.1749, 0.6268], ["N", 0.1744, 0.6696, 0.6105], ["N", 0.34, 0.0003, 0.6113], ["N", 0.1698, 0.1654, 0.6105], ["N", 0.3367, 0.4974, 0.6099], ["N", 0.5029, 0.8355, 0.611], ["N", 0.5027, 0.3337, 0.6103], ["N", 0.6683, 0.6707, 0.6114], ["N", 0.8381, 0.0065, 0.6109], ["N", 0.6765, 0.171, 0.6096], ["N", 0.8376, 0.5054, 0.6108], ["N", 0.0002, 0.8336, 0.6105], ["N", 0.007, 0.34, 0.6108], ["Ga", 0.1684, 0.6674, 0.5674], ["Ga", 0.3342, 0.9996, 0.5678], ["Ga", 0.1664, 0.1662, 0.5674], ["Ga", 0.3332, 0.4996, 0.567], ["Ga", 0.5002, 0.8332, 0.5676], ["Ga", 0.4979, 0.3334, 0.5664], ["Ga", 0.6669, 0.6678, 0.5678], ["Ga", 0.8342, 0.001, 0.5677], ["Ga", 0.6679, 0.1646, 0.5661], ["Ga", 0.8364, 0.5034, 0.5664], ["Ga", 0.0001, 0.834, 0.5674], ["Ga", 0.0009, 0.334, 0.5676], ["N", 0.0, 0.5, 0.5528], ["N", 0.1667, 0.8333, 0.5528], ["N", 0.0, 0.0, 0.5528], ["N", 0.1667, 0.3333, 0.5528], ["N", 0.3333, 0.6667, 0.5528], ["N", 0.3333, 0.1667, 0.5528], ["N", 0.5, 0.5, 0.5528], ["N", 0.6667, 0.8333, 0.5528], ["N", 0.5, 0.0, 0.5528], ["N", 0.6667, 0.3333, 0.5528], ["N", 0.8333, 0.6667, 0.5528], ["N", 0.8333, 0.1667, 0.5528], ["Ga", 0.0, 0.5, 0.5092], ["Ga", 0.1667, 0.8333, 0.5092], ["Ga", 0.0, 0.0, 0.5092], ["Ga", 0.1667, 0.3333, 0.5092], ["Ga", 0.3333, 0.6667, 0.5092], ["Ga", 0.3333, 0.1667, 0.5092], ["Ga", 0.5, 0.5, 0.5092], ["Ga", 0.6667, 0.8333, 0.5092], ["Ga", 0.5, 0.0, 0.5092], ["Ga", 0.6667, 0.3333, 0.5092], ["Ga", 0.8333, 0.6667, 0.5092], ["Ga", 0.8333, 0.1667, 0.5092], ["N", 0.1667, 0.6667, 0.495], ["N", 0.3333, 1.0, 0.495], ["N", 0.1667, 0.1667, 0.495], ["N", 0.3333, 0.5, 0.495], ["N", 0.5, 0.8333, 0.495], ["N", 0.5, 0.3333, 0.495], ["N", 0.6667, 0.6667, 0.495], ["N", 0.8333, 1.0, 0.495], ["N", 0.6667, 0.1667, 0.495], ["N", 0.8333, 0.5, 0.495], ["N", 0.0, 0.8333, 0.495], ["N", 1.0, 0.3333, 0.495], ["Ga", 0.1667, 0.6667, 0.4514], ["Ga", 0.3333, 1.0, 0.4514], ["Ga", 0.1667, 0.1667, 0.4514], ["Ga", 0.3333, 0.5, 0.4514], ["Ga", 0.5, 0.8333, 0.4514], ["Ga", 0.5, 0.3333, 0.4514], ["Ga", 0.6667, 0.6667, 0.4514], ["Ga", 0.8333, 1.0, 0.4514], ["Ga", 0.6667, 0.1667, 0.4514], ["Ga", 0.8333, 0.5, 0.4514], ["Ga", 0.0, 0.8333, 0.4514], ["Ga", 1.0, 0.3333, 0.4514], ["N", 0.0, 0.5, 0.4371], ["N", 0.1667, 0.8333, 0.4371], ["N", 0.0, 0.0, 0.4371], ["N", 0.1667, 0.3333, 0.4371], ["N", 0.3333, 0.6667, 0.4371], ["N", 0.3333, 0.1667, 0.4371], ["N", 0.5, 0.5, 0.4371], ["N", 0.6667, 0.8333, 0.4371], ["N", 0.5, 0.0, 0.4371], ["N", 0.6667, 0.3333, 0.4371], ["N", 0.8333, 0.6667, 0.4371], ["N", 0.8333, 0.1667, 0.4371], ["Ga", 0.0, 0.5, 0.3935], ["Ga", 0.1667, 0.8333, 0.3935], ["Ga", 0.0, 0.0, 0.3935], ["Ga", 0.1667, 0.3333, 0.3935], ["Ga", 0.3333, 0.6667, 0.3935], ["Ga", 0.3333, 0.1667, 0.3935], ["Ga", 0.5, 0.5, 0.3935], ["Ga", 0.6667, 0.8333, 0.3935], ["Ga", 0.5, 0.0, 0.3935], ["Ga", 0.6667, 0.3333, 0.3935], ["Ga", 0.8333, 0.6667, 0.3935], ["Ga", 0.8333, 0.1667, 0.3935], ["N", 0.1667, 0.6667, 0.3793], ["N", 0.3333, 1.0, 0.3793], ["N", 0.1667, 0.1667, 0.3793], ["N", 0.3333, 0.5, 0.3793], ["N", 0.5, 0.8333, 0.3793], ["N", 0.5, 0.3333, 0.3793], ["N", 0.6667, 0.6667, 0.3793], ["N", 0.8333, 1.0, 0.3793], ["N", 0.6667, 0.1667, 0.3793], ["N", 0.8333, 0.5, 0.3793], ["N", 0.0, 0.8333, 0.3793], ["N", 1.0, 0.3333, 0.3793], ["H", 0.3333, 1.0, 0.3566], ["H", 0.1667, 0.1667, 0.3566], ["H", 0.3333, 0.5, 0.3566], ["H", 0.5, 0.8333, 0.3566], ["H", 0.6667, 0.6667, 0.3566], ["H", 0.6667, 0.1667, 0.3566], ["H", 0.8333, 0.5, 0.3566], ["H", 0.0, 0.8333, 0.3566], ["H", 1.0, 0.3333, 0.3566], ["Ga", 0.9912, 0.4965, 0.9991], ["Ga", 0.1606, 0.8308, 0.9999], ["Ga", 0.0001, 0.002, 0.999], ["Ga", 0.1643, 0.3359, 0.0025], ["Ga", 0.3261, 0.663, 0.9996], ["Ga", 0.3372, 0.167, 1.0], ["Ga", 0.4953, 0.4984, 0.9994], ["Ga", 0.6584, 0.8273, 0.9988], ["Ga", 0.4901, 0.9924, 0.9987], ["Ga", 0.6624, 0.3292, 0.0005], ["Ga", 0.8278, 0.6643, 0.999], ["Ga", 0.8292, 0.1625, 0.0072], ["N", 0.1585, 0.6607, 0.014], ["N", 0.3291, 0.9973, 0.0147], ["N", 0.1691, 0.1689, 0.0141], ["N", 0.3313, 0.5018, 0.0154], ["N", 0.4937, 0.8304, 0.0138], ["N", 0.5011, 0.3349, 0.0147], ["N", 0.6639, 0.6649, 0.0141], ["N", 0.8275, 0.9947, 0.0142], ["N", 0.6594, 0.16, 0.0139], ["N", 0.8279, 0.4975, 0.014], ["N", 0.9939, 0.8313, 0.0137], ["N", 0.9926, 0.3323, 0.0154], ["Ga", 0.166, 0.666, 0.0573], ["Ga", 0.3327, 0.9996, 0.0576], ["Ga", 0.1676, 0.1667, 0.0575], ["Ga", 0.3342, 0.5013, 0.0581], ["Ga", 0.4991, 0.8329, 0.0572], ["Ga", 0.4999, 0.3342, 0.0577], ["Ga", 0.6664, 0.6661, 0.0572], ["Ga", 0.8326, 0.9971, 0.0582], ["Ga", 0.6637, 0.1655, 0.0583], ["Ga", 0.833, 0.5004, 0.0575], ["Ga", 0.9991, 0.8326, 0.0571], ["Ga", 0.0005, 0.3351, 0.0589], ["N", 0.0, 0.5, 0.0721], ["N", 0.1667, 0.8333, 0.0721], ["N", 0.0, 0.0, 0.0721], ["N", 0.1667, 0.3333, 0.0721], ["N", 0.3333, 0.6667, 0.0721], ["N", 0.3333, 0.1667, 0.0721], ["N", 0.5, 0.5, 0.0721], ["N", 0.6667, 0.8333, 0.0721], ["N", 0.5, 0.0, 0.0721], ["N", 0.6667, 0.3333, 0.0721], ["N", 0.8333, 0.6667, 0.0721], ["N", 0.8333, 0.1667, 0.0721], ["Ga", 0.0, 0.5, 0.1157], ["Ga", 0.1667, 0.8333, 0.1157], ["Ga", 0.0, 0.0, 0.1157], ["Ga", 0.1667, 0.3333, 0.1157], ["Ga", 0.3333, 0.6667, 0.1157], ["Ga", 0.3333, 0.1667, 0.1157], ["Ga", 0.5, 0.5, 0.1157], ["Ga", 0.6667, 0.8333, 0.1157], ["Ga", 0.5, 0.0, 0.1157], ["Ga", 0.6667, 0.3333, 0.1157], ["Ga", 0.8333, 0.6667, 0.1157], ["Ga", 0.8333, 0.1667, 0.1157], ["N", 0.1667, 0.6667, 0.13], ["N", 0.3333, 1.0, 0.13], ["N", 0.1667, 0.1667, 0.13], ["N", 0.3333, 0.5, 0.13], ["N", 0.5, 0.8333, 0.13], ["N", 0.5, 0.3333, 0.13], ["N", 0.6667, 0.6667, 0.13], ["N", 0.8333, 1.0, 0.13], ["N", 0.6667, 0.1667, 0.13], ["N", 0.8333, 0.5, 0.13], ["N", 0.0, 0.8333, 0.13], ["N", 1.0, 0.3333, 0.13], ["Ga", 0.1667, 0.6667, 0.1735], ["Ga", 0.3333, 1.0, 0.1735], ["Ga", 0.1667, 0.1667, 0.1735], ["Ga", 0.3333, 0.5, 0.1735], ["Ga", 0.5, 0.8333, 0.1735], ["Ga", 0.5, 0.3333, 0.1735], ["Ga", 0.6667, 0.6667, 0.1735], ["Ga", 0.8333, 1.0, 0.1735], ["Ga", 0.6667, 0.1667, 0.1735], ["Ga", 0.8333, 0.5, 0.1735], ["Ga", 0.0, 0.8333, 0.1735], ["Ga", 1.0, 0.3333, 0.1735], ["N", 0.0, 0.5, 0.1878], ["N", 0.1667, 0.8333, 0.1878], ["N", 0.0, 0.0, 0.1878], ["N", 0.1667, 0.3333, 0.1878], ["N", 0.3333, 0.6667, 0.1878], ["N", 0.3333, 0.1667, 0.1878], ["N", 0.5, 0.5, 0.1878], ["N", 0.6667, 0.8333, 0.1878], ["N", 0.5, 0.0, 0.1878], ["N", 0.6667, 0.3333, 0.1878], ["N", 0.8333, 0.6667, 0.1878], ["N", 0.8333, 0.1667, 0.1878], ["Ga", 0.0, 0.5, 0.2314], ["Ga", 0.1667, 0.8333, 0.2314], ["Ga", 0.0, 0.0, 0.2314], ["Ga", 0.1667, 0.3333, 0.2314], ["Ga", 0.3333, 0.6667, 0.2314], ["Ga", 0.3333, 0.1667, 0.2314], ["Ga", 0.5, 0.5, 0.2314], ["Ga", 0.6667, 0.8333, 0.2314], ["Ga", 0.5, 0.0, 0.2314], ["Ga", 0.6667, 0.3333, 0.2314], ["Ga", 0.8333, 0.6667, 0.2314], ["Ga", 0.8333, 0.1667, 0.2314], ["N", 0.1667, 0.6667, 0.2456], ["N", 0.3333, 1.0, 0.2456], ["N", 0.1667, 0.1667, 0.2456], ["N", 0.3333, 0.5, 0.2456], ["N", 0.5, 0.8333, 0.2456], ["N", 0.5, 0.3333, 0.2456], ["N", 0.6667, 0.6667, 0.2456], ["N", 0.8333, 1.0, 0.2456], ["N", 0.6667, 0.1667, 0.2456], ["N", 0.8333, 0.5, 0.2456], ["N", 0.0, 0.8333, 0.2456], ["N", 1.0, 0.3333, 0.2456], ["H", 0.3333, 1.0, 0.2684], ["H", 0.1667, 0.1667, 0.2684], ["H", 0.3333, 0.5, 0.2684], ["H", 0.5, 0.8333, 0.2684], ["H", 0.6667, 0.6667, 0.2684], ["H", 0.6667, 0.1667, 0.2684], ["H", 0.8333, 0.5, 0.2684], ["H", 0.0, 0.8333, 0.2684], ["H", 1.0, 0.3333, 0.2684], ["O", 0.2055, 0.833, 0.8641], ["O", 0.3536, 0.1598, 0.8461], ["Hf", 0.7131, 0.0764, 0.6963], ["O", 0.0482, 0.3399, 0.9029], ["Sr", 0.5173, 0.8032, 0.7993], ["O", 0.779, 0.5272, 0.7799], ["O", 0.3084, 0.5038, 0.911], ["O", 0.4986, 0.7259, 0.8516], ["O", 0.2267, 0.0726, 0.7792], ["O", 0.9924, 0.9136, 0.8856], ["O", 0.5845, 0.9926, 0.8351], ["Hf", 0.2219, 0.1854, 0.8141], ["O", 0.8799, 0.4994, 0.719], ["O", 0.6739, 0.3085, 0.959], ["Hf", 0.9282, 0.0715, 0.7568], ["Sr", 0.8309, 0.2673, 0.8801], ["O", 0.3265, 0.3604, 0.7159], ["Sr", 0.1958, 0.2054, 0.9362], ["O", 0.6907, 0.8687, 0.6662], ["Hf", 0.2174, 0.3843, 0.8741], ["O", 0.6507, 0.2071, 0.7782], ["O", 0.8889, 0.5119, 0.8948], ["Hf", 0.1136, 0.9099, 0.7476], ["O", 0.7608, 0.0221, 0.7835], ["O", 0.8592, 0.2041, 0.667], ["O", 0.9534, 0.8125, 0.7167], ["Hf", 0.1764, 0.1591, 0.6856], ["O", 0.406, 0.3299, 0.7925], ["O", 0.1445, 0.3601, 0.9636], ["Hf", 0.1351, 0.487, 0.9339], ["O", 0.1561, 0.7656, 0.7236], ["Hf", 0.6082, 0.3646, 0.7955], ["Hf", 0.568, 0.919, 0.8771], ["Hf", 0.9962, 0.6779, 0.6918], ["O", 0.531, 0.3061, 0.749], ["O", 0.8997, 0.341, 0.7988], ["Hf", 0.3266, 0.2398, 0.7503], ["O", 0.3169, 0.0229, 0.9101], ["Hf", 0.8963, 0.966, 0.8532], ["Hf", 0.0608, 0.6303, 0.8672], ["O", 0.3136, 0.6654, 0.9579], ["Hf", 0.507, 0.1597, 0.9322], ["O", 0.4487, 0.7999, 0.9101], ["O", 0.7552, 0.9481, 0.8849], ["Hf", 0.1931, 0.0002, 0.8724], ["O", 0.6384, 0.8069, 0.9587], ["O", 0.6519, 0.2749, 0.8341], ["Sr", 0.6308, 0.4091, 0.6999], ["Hf", 0.4224, 0.5596, 0.6972], ["Hf", 0.6, 0.6313, 0.8595], ["O", 0.4337, 0.435, 0.869], ["O", 0.6163, 0.6546, 0.7136], ["Hf", 0.5305, 0.3191, 0.8625], ["O", 0.1555, 0.6571, 0.9097], ["O", 0.3327, 0.1619, 0.6657], ["O", 0.6229, 0.4863, 0.8329], ["Sr", 0.8441, 0.8517, 0.9286], ["O", 0.2746, 0.6073, 0.7939], ["O", 0.6052, 0.3426, 0.9048], ["Hf", 0.503, 0.0753, 0.7462], ["O", 0.099, 0.4872, 0.8487], ["O", 0.5578, 0.033, 0.6651], ["O", 0.4743, 0.9908, 0.9573], ["O", 0.1652, 0.823, 0.9601], ["Sr", 0.3546, 0.8413, 0.6891], ["O", 0.9618, 0.4796, 0.9569], ["Hf", 0.4889, 0.6512, 0.9333], ["O", 0.0062, 0.0037, 0.6668], ["O", 0.9399, 0.8968, 0.7727], ["O", 0.5459, 0.9525, 0.7227], ["O", 0.0761, 0.7561, 0.7782], ["Hf", 0.9022, 0.7168, 0.7998], ["O", 0.9499, 0.6566, 0.836], ["O", 0.0042, 0.531, 0.6652], ["O", 0.0015, 0.0249, 0.9598], ["Hf", 0.1095, 0.4198, 0.8029], ["O", 0.4739, 0.5024, 0.9597], ["Hf", 0.7434, 0.147, 0.8129], ["O", 0.8896, 0.1425, 0.8406], ["O", 0.1483, 0.8195, 0.6649], ["O", 0.3169, 0.6296, 0.7253], ["O", 0.0608, 0.4847, 0.7585], ["O", 0.0999, 0.2344, 0.7818], ["Sr", 0.0602, 0.4028, 0.6991], ["O", 0.3261, 0.0647, 0.7287], ["O", 0.5963, 0.0937, 0.8984], ["O", 0.6319, 0.6601, 0.9027], ["Hf", 0.2266, 0.6868, 0.7578], ["O", 0.5019, 0.4869, 0.6656], ["O", 0.0783, 0.0053, 0.8329], ["Hf", 0.2969, 0.833, 0.9306], ["O", 0.8129, 0.9756, 0.719], ["O", 0.9023, 0.2277, 0.7358], ["Hf", 0.7885, 0.8113, 0.6953], ["O", 0.8154, 0.6401, 0.9572], ["O", 0.3776, 0.1853, 0.9601], ["Hf", 0.7978, 0.483, 0.9344], ["O", 0.1111, 0.1016, 0.7295], ["O", 0.2164, 0.3538, 0.8296], ["O", 0.7763, 0.7832, 0.8319], ["O", 0.3555, 0.6439, 0.6653], ["O", 0.384, 0.8893, 0.769], ["O", 0.171, 0.3164, 0.6656], ["Hf", 0.8483, 0.3632, 0.7524], ["O", 0.18, 0.1947, 0.8823], ["O", 0.6763, 0.2196, 0.7183], ["O", 0.8278, 0.6702, 0.6677]]}, "definitions": "The barrier for holes is the channel's valence edge less the insulator's, and that for electrons is the insulator's conduction edge less the channel's. By our own rule, the glass's valence edge passes over one filled level for every 20 anions, which in oxides usually puts it 0.2 to 0.7 eV under the highest, and with nitrogen can put it further. Its conduction edge passes over up to as many empty levels that are spread over fewer than ten atoms.", "run_times": ["r²SCAN and HSE06 on the channel's crystal (4 atoms): 11 s on 16 vCPUs (Intel Xeon).", "melt, quench and vibrations of the glass with PET-MAD, 6 runs (98 atoms): 1,876 to 2,606 s each on 4 vCPUs (AMD EPYC).", "r²SCAN relaxation of the glass in the DFT code, 6 runs (98 atoms): 123 to 429 s each on 16 vCPUs (AMD EPYC, Intel Xeon).", "levels of the glass in the DFT code, once with HSE06 and twice with dielectric-dependent PBE0, 6 runs (98 atoms): 647 to 1,351 s each on 16 vCPUs (AMD EPYC, Intel Xeon).", "melt and quench of the insulator on the channel with PET-MAD, 10 runs (275 atoms): 570 to 1,622 s each on 16 vCPUs (AMD EPYC, Intel Xeon).", "r²SCAN relaxation of the stack in the DFT code, 10 runs (365 atoms): 509 to 1,015 s each on 16 vCPUs (AMD EPYC, Intel Xeon)."]}